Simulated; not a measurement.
{"formula": "CrAu8Ga2", "space_group": "C2/m", "property": "magnetic ground state among collinear orders", "method": {"name": "r²SCAN", "program": "dft", "known_error": "On metals of V to Ni other than oxides and halides in our tests, it told rightly whether a magnet has a net moment or is an antiferromagnet in 82 of 96, made strong magnets' net moments 14% too large on average, and gave moments to 13 of 22 that have no magnetic order. Its competing phases and elements may have used any of our builds. Put on one zero, their energies agreed within 0.13 meV per atom in nine of ten, but about one magnetic run in fifty ended in another state."}, "notes": ["The moments are spins alone, and a site's is that within a sphere whose radius is about 0.4 of its atom's shortest bond.", "A label such as Au4 counts that element's sites, in the structure's order.", "The values with spin–orbit coupling rest on a further run, with no atom moved and the spins started along c. All the others leave it out.", "The polarisation is averaged over about 0.1 eV.", "Moments that are too large can reverse the polarisation's sign, as they do in iron.", "r²SCAN puts the magnetic metals Cr, Fe and Co too low in energy beside many of their compounds, so one that has been made can seem unstable, most of all where that element is among its competing phases.", "In our tests r²SCAN made most magnetic metals' net moments too large, a few by over half. A weak moment can be several times too large, and even a large one may not be real."], "caution": "Some of these results are doubtful; see the notes after them.", "structure": {"cell": {"a": 14.99, "b": 3.917, "c": 6.92, "beta": 110.04}, "sites": [["Cr", "2a", 0, 0, 0], ["Au", "4i", 0.1215, 0, 0.4439], ["Au", "4i", 0.1668, 0, 0.8817], ["Au", "4i", 0.3564, 0, 0.8377], ["Au", "4i", 0.4768, 0, 0.2828], ["Ga", "4i", 0.2798, 0, 0.3192]], "relaxed_in": "r²SCAN", "starting_structure": "a calculated one from the Alexandria database"}, "values": {"magnetic_order": "ferromagnetic", "kind_of_order_is_decided_in_this_method": false, "net_moment_μB_per_formula_unit": 4.17, "magnetisation_T": 0.25, "site_moments_μB": {"Cr": 3.8, "Au4": 0.03}, "spin_polarisation_at_fermi_level_percent": 16, "with_spin_orbit": {"sizes_of_spin_moments_μB": {"Cr": 3.79}, "net_spin_moment_μB_per_formula_unit": 4.26}, "without_it_on_the_same_k_points": {"sizes_of_spin_moments_μB": {"Cr": 3.81}, "net_spin_moment_μB_per_formula_unit": 4.31}, "list_of_orders": [{"order": "parallel spins", "energy_meV_per_magnetic_atom": 0}, {"order": "spins opposed in none of the Cr–Cr pairs at 3.92 Å, all at 6.92 Å and all at 7.75 Å", "energy_meV_per_magnetic_atom": 13.3}, {"order": "spins opposed in none of the Cr–Cr pairs at 3.92 Å, none at 6.92 Å and all at 7.75 Å", "energy_meV_per_magnetic_atom": 18.1}, {"order": "spins opposed in none of the Cr–Cr pairs at 3.92 Å, none at 6.92 Å and half at 7.75 Å", "energy_meV_per_magnetic_atom": 18.2}, {"order": "spins opposed in all of the Cr–Cr pairs at 3.92 Å, none at 6.92 Å and half at 7.75 Å", "energy_meV_per_magnetic_atom": 34}]}, "ground_state": {"method": "r²SCAN", "program": "dft", "energy_above_hull_meV_per_atom": 48}, "notes_on_the_results": {"notes": ["A second start reached a lower form with another magnetic state, so the kind of order isn't decided.", "By their coarse meshes of k-points, the list's energies can be several meV off.", "The crystal's relaxation moved far from the starting structure.", "Started from a learned potential's guess instead, DFT relaxes the crystal into another form, with space group Immm and 17.42 Å³ per atom, which is 4 meV per atom lower. That form is antiferromagnetic, with moments of up to 3.76 μB within atomic spheres.", "This is the lowest state found from 11 collinear starts. The list's distances and energies, per Cr, are from rougher runs with fewer k-points, on the structure relaxed from parallel spins. With the two compared states relaxed and with the full k-points, the best other state lies 6.9 meV per Cr higher. The list leaves out further states, from +29 up.", "The best other state, which lay at +13.3 meV per Cr in the rougher runs, has relaxed into a structure that differs from the ground state's by a strain of up to 2.0% and shifts of up to 0.08 Å. A start with parallel spins that is relaxed from there reaches no clearly lower form."]}}